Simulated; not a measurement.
{"formula": "YAgSnS3", "space_group": "Pnma", "property": "relaxed structure and formation energy", "method": {"name": "r²SCAN", "program": "dft", "known_error": "On compounds other than oxides and halides in our tests, it missed measured formation enthalpies by 0.06 eV per atom and volumes by 1.6% on average. Its competing phases and elements may have used any of our builds. Put on one zero, their energies agreed within 0.13 meV per atom in nine of ten, but about one magnetic run in fifty ended in another state."}, "notes": ["A learned potential took the relaxation's first steps, and DFT finished it. No distortion of lower symmetry was looked for, except any that an order of spins or orbitals brings, so the crystal may be unstable against one.", "The values with spin–orbit coupling rest on a further run, with no atom moved. All the others leave it out.", "The hull is built from a list of measured and predicted phases of these elements, in the same method. Most of those were relaxed by a learned potential and then loosely by DFT, which in a few left the potential's cell as it was.", "In our tests the cohesive energies of 22 transition metals missed by 0.4 eV per atom on average, and a compound carries its elements' errors in proportion.", "A label such as S1 counts that element's sites, in the structure's order.", "The formation energy is relative to fcc Ag, hcp Y (ferromagnetic in r²SCAN, unlike the real metal; the moments lower that metal by about 40 meV per Y atom), grey Sn and orthorhombic S₈.", "Our list of phases has no other structure of this formula, so none was compared.", "r²SCAN puts Cu's and Ag's filled d levels too high, so such a compound's gap is typically 0.6 to 1.1 eV too narrow, and can close."], "structure": {"cell": {"a": 12.974, "b": 4.033, "c": 11.08}, "sites": [["Ag", "4c", 0.0289, 0.25, 0.0852], ["Y", "4c", 0.4917, 0.25, 0.8426], ["Sn", "4c", 0.2595, 0.25, 0.462], ["S", "4c", 0.1061, 0.25, 0.8686], ["S", "4c", 0.1387, 0.25, 0.2737], ["S", "4c", 0.3883, 0.25, 0.0577]], "relaxed_in": "r²SCAN", "before_relaxation": {"source": "a calculated one from the Open Quantum Materials Database", "space_group": "Pnma", "cell": {"a": 13.071, "b": 4.041, "c": 11.043}, "sites": [["Ag", "4c", 0.0263, 0.25, 0.0873], ["Y", "4c", 0.4901, 0.25, 0.8412], ["Sn", "4c", 0.2584, 0.25, 0.4665], ["S", "4c", 0.1075, 0.25, 0.8696], ["S", "4c", 0.1395, 0.25, 0.2729], ["S", "4c", 0.3888, 0.25, 0.0592]]}}, "values": {"formation_energy_eV_per_atom": -1.148, "energy_above_hull_meV_per_atom": 60, "cohesive_energy_eV_per_atom": 4.33, "band_gap_eV": 1.86, "gap_is_direct": false, "least_direct_gap_eV": 1.88, "density_g_per_cm3": 4.72, "volume_Å3_per_atom": 24.16, "magnetic_order": "none", "formation_energy_with_spin_orbit_eV_per_atom": -1.143, "band_gap_with_spin_orbit_eV": 1.84, "least_direct_gap_with_spin_orbit_eV": 1.85, "dimensions_of_bonding": 3, "is_polar": false, "nearest_neighbours_Å": {"Ag–S": 2.53, "Sn–S": 2.61, "Y–S": 2.74}, "neighbours": {"Ag": "4 S (1 at 2.53, 1 at 2.60 and 2 at 2.72 Å) and 2 Ag at 2.86 Å [AgS₄ tetrahedron, angles 96 to 123°]", "Y": "6 S (3 at 2.74, 1 at 2.77 and 2 at 2.78 Å) [YS₆ octahedron, angles 86 to 95°]", "Sn": "5 S (1 at 2.61, 2 at 2.86 and 2 at 2.98 Å) [SnS₅ square pyramid]", "S1": "3 Ag (1 at 2.60 and 2 at 2.72 Å), 1 Y at 2.77 Å and 2 Sn at 2.86 Å", "S2": "1 Ag at 2.53 Å, 1 Sn at 2.61 Å and 2 Y at 2.74 Å", "S3": "3 Y (1 at 2.74 and 2 at 2.78 Å) and 2 Sn at 2.98 Å"}, "shortest_distances_of_other_pairs_Å": {"Ag–Y": 3.5, "Ag–Sn": 3.53}, "lowest_mixture_of_other_formulas": [{"formula": "Sn2S3", "space_group": "Pnma", "share_of_atoms": 0.417, "formation_energy_eV_per_atom": -0.491, "structure_is_from": "the Materials Project"}, {"formula": "Y2S3", "space_group": "Ia-3", "share_of_atoms": 0.417, "formation_energy_eV_per_atom": -2.408, "structure_is_by_analogy": true}, {"formula": "Ag", "share_of_atoms": 0.167}], "energy_above_that_mixture_meV_per_atom": 60}, "notes_on_the_results": {"notes": ["Through its 4 S, Ag shares edges with 2 Ag, 2 Y and 1 Sn, and corners with 2 Ag (Ag–S–Ag 96°), 1 Y and 5 Sn. Through its 6 S, Y shares edges with 2 Ag, 4 Y and 3 Sn, and corners with 1 Ag and 4 Sn. Through its 5 S, Sn shares edges with 1 Ag, 3 Y and 2 Sn, and corners with 5 Ag and 4 Y.", "The Y₂S₃ in the mixture lies 9 meV per atom below a measured form, which is in space group P2_1/m (COD 4030479).", "No moments survive from a start with parallel spins.", "The band gap is indirect, from Γ to a point near k = (0.33, 0, 0). At their nearest, the two edges' k-points lie 0.16 Å⁻¹ apart. The least direct gap lies at Γ. Here k is in the reciprocal axes of the conventional cell."]}, "run_times": {"relaxation_and_ground_state": ["The learned potential PET-MAD, first guess at the structure, which DFT may not use (24 atoms): 19 s on 4 vCPUs (Intel Xeon).", "r²SCAN single point, 2 runs (24 atoms): 19 s (12 k-points) and 41 s (20 k-points, spin-polarised) on 4 vCPUs (Intel Xeon).", "r²SCAN single point (24 atoms, 84 k-points): 8 s on 16 vCPUs (AMD EPYC).", "r²SCAN relaxation (24 atoms, 20 k-points, 8 steps): 19 s on 16 vCPUs (Intel Xeon).", "r²SCAN single point with band energies (24 atoms, 20 k-points, bands at 42 k-points): 28 s on 16 vCPUs (Intel Xeon).", "r²SCAN single point with band energies, 2 runs (24 atoms, 20 k-points): 24 s (bands at 4 k-points) and 24 s (bands at 7 k-points) on 4 vCPUs (Intel Xeon).", "r²SCAN+SOC single point with band energies (24 atoms, 12 k-points, bands at 14 k-points): 36 s on 16 vCPUs (Intel Xeon).", "Together these used 33 vCPU-minutes."]}}